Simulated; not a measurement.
{"formula": "Na2ZnGe2Se6", "space_group": "I4/mcm", "property": "Raman spectrum", "method": {"name": "harmonic modes at Γ, from force constants by displacements in r²SCAN+rVV10, and Born charges and Raman tensors by perturbation theory in r²SCAN, with Placzek's formula for a powder's areas at 532 nm and 300 K, off resonance", "program": "The DFT code, with our own scripts for the modes, their symmetries and their areas", "known_error": "In our tests on 40 insulators, half of 110 measured Raman lines were met within 1.4%, and nine in ten within 7%; the line of largest area was the one that is measured strongest in 8 of 10 crystals (whose spectra we took from memory), and no efficiency was set against a measured one."}, "notes": ["Strongest means of largest area. Widths aren't calculated, and a narrow line may stand taller.", "Only a few kinds of bond are examined in naming a mode's motion, so it may also stretch others.", "The remaining notes are on the crystal's structure and ground state.", "The gap in r²SCAN+rVV10 is typically 20 to 30% too narrow, by our tests."], "caution": "Some of these results are doubtful; see the notes after them.", "structure": {"cell": {"a": 7.745, "c": 18.72}, "sites": [["Na", "8f", 0, 0, 0.1163], ["Zn", "4b", 0, 0.5, 0.25], ["Ge", "8g", 0, 0.5, 0.0857], ["Se", "8h", 0.164, 0.664, 0], ["Se", "16l", 0.1691, 0.6691, 0.3379]], "relaxed_in": "r²SCAN+rVV10", "starting_structure": "a measured one from the Crystallography Open Database"}, "values": {"lines_allowed_by_symmetry": 21, "strongest_line_cm-1": 212, "strongest_line_percent_of_area": 48, "strongest_line_efficiency_1e-9_per_cm_per_sr": 6500, "total_efficiency_1e-9_per_cm_per_sr": 14000, "lines": [{"frequency_cm-1": 36, "symmetry": "Eg", "area_percent_of_strongest": null, "kinetic_energy_and_motion": "Se 68%"}, {"frequency_cm-1": 58, "symmetry": "Eg", "area_percent_of_strongest": 2, "kinetic_energy_and_motion": "Se 49%, Zn 34%"}, {"frequency_cm-1": 64, "symmetry": "B1g", "area_percent_of_strongest": "<1", "kinetic_energy_and_motion": "Se 100%"}, {"frequency_cm-1": 81, "symmetry": "B2g", "area_percent_of_strongest": 1, "kinetic_energy_and_motion": "Se 71%, Zn 20%"}, {"frequency_cm-1": 83, "symmetry": "A1g", "area_percent_of_strongest": 5, "kinetic_energy_and_motion": "Na 97%"}, {"frequency_cm-1": 89, "symmetry": "Eg", "area_percent_of_strongest": 25, "kinetic_energy_and_motion": "Se 49%, Ge 38%"}, {"frequency_cm-1": 100, "symmetry": "B1g", "area_percent_of_strongest": "<1", "kinetic_energy_and_motion": "Se 100%"}, {"frequency_cm-1": 108, "symmetry": "Eg", "area_percent_of_strongest": 6, "kinetic_energy_and_motion": "Se 55%, Ge 29%, Na 15%"}, {"frequency_cm-1": 134, "symmetry": "A1g", "area_percent_of_strongest": 3, "kinetic_energy_and_motion": "Se 76%, Ge 24%"}, {"frequency_cm-1": 148, "symmetry": "Eg", "area_percent_of_strongest": "<1", "kinetic_energy_and_motion": "Na 92%"}, {"frequency_cm-1": 157, "symmetry": "B2g", "area_percent_of_strongest": 4, "kinetic_energy_and_motion": "Se 65%, Ge 23%"}, {"frequency_cm-1": 162, "symmetry": "Eg", "area_percent_of_strongest": 2, "kinetic_energy_and_motion": "Na 68%, Se 31%"}, {"frequency_cm-1": 173, "symmetry": "Eg", "area_percent_of_strongest": 21, "kinetic_energy_and_motion": "Se 55%, Zn 43%; stretches Zn–Se"}, {"frequency_cm-1": 180, "symmetry": "A1g", "area_percent_of_strongest": "<1", "kinetic_energy_and_motion": "Se 93%"}, {"frequency_cm-1": 200, "symmetry": "B2g", "area_percent_of_strongest": 11, "kinetic_energy_and_motion": "Se 61%, Zn 36%; stretches Zn–Se"}, {"frequency_cm-1": 212, "symmetry": "A1g", "area_percent_of_strongest": 100, "kinetic_energy_and_motion": "Se 100%"}, {"frequency_cm-1": 223, "symmetry": "B2g", "area_percent_of_strongest": "<1", "kinetic_energy_and_motion": "Se 69%, Zn 29%; stretches Zn–Se"}, {"frequency_cm-1": 223, "symmetry": "Eg", "area_percent_of_strongest": 19, "kinetic_energy_and_motion": "Ge 52%, Se 48%; stretches Ge–Se"}, {"frequency_cm-1": 298, "symmetry": "Eg", "area_percent_of_strongest": "<1", "kinetic_energy_and_motion": "Ge 57%, Se 39%; stretches Ge–Se"}, {"frequency_cm-1": 308, "symmetry": "B2g", "area_percent_of_strongest": 6, "kinetic_energy_and_motion": "Ge 63%, Se 34%; stretches Ge–Se"}, {"frequency_cm-1": 317, "symmetry": "A1g", "area_percent_of_strongest": 3, "kinetic_energy_and_motion": "Ge 70%, Se 29%; stretches Ge–Se"}], "optical_modes_by_where_symmetry_allows_them": {"Raman": "5A1g + 2B1g + 5B2g + 9Eg", "infrared": "5A2u + 9Eu", "neither Raman nor infrared": "2A1u + 3A2g + 4B1u + B2u"}, "mean_electronic_permittivity": 5.78}, "ground_state": {"method": "r²SCAN+rVV10", "program": "dft", "energy_above_hull_meV_per_atom": 8, "magnetic_order": "none"}, "notes_on_the_results": {"notes": ["Its lines under 50 cm⁻¹ aren't counted among the strongest, in the shares or in the efficiencies. They lie close to the laser's own line, and their areas go nearly as the inverse square of an unsure frequency. As calculated, and in percent of the strongest line above 50 cm⁻¹, the area is under 1 at 36 cm⁻¹.", "In the vibration at 212 cm⁻¹, with the largest move of an atom taken as 0.1 Å, the first-order changes of length include +0.05 to +0.07 Å for Ge–Se (2.34 to 2.41 Å long, and changing most at 2.41) and +0.03 Å for Zn–Se (2.48 Å long).", "For the three strongest lines above 50 cm⁻¹, the sites with at least 15% of the kinetic energy are: Se1 (61%) and Se2 (38%) in the A1g line at 212 cm⁻¹; Se2 (40%) and Ge (38%) in the Eg line at 89 cm⁻¹; Se2 (55%) and Zn (43%) in the Eg line at 173 cm⁻¹. An element's sites are numbered in the structure's order.", "With a least direct gap of only 1.74 eV in r²SCAN+rVV10, the Raman strengths are rough, and in our test a gap of 1.2 eV gave ZnO the wrong strongest line. They grow fast as a gap narrows, so any error in the gap shows in them, and a laser of 2.33 eV that is near the real gap, or above it, gives other strengths, by resonance.", "In its harmonic spectrum, by frozen waves, a mode at Γ or on the zone's boundary is too soft, beside the calculation's noise, to be sure of its frequency or that it's real."]}, "run_times": {"this_property": ["r²SCAN+rVV10 finite-difference Γ-point phonons with their ground state (22 atoms, 32 k-points): 3.6 min on 16 vCPUs (Intel Xeon).", "r²SCAN DFPT permittivity and Born charges with their ground state (22 atoms, 32 k-points, further k-points of its own for the field's response): 46 s on 16 vCPUs (AMD EPYC).", "r²SCAN DFPT Raman tensors and χ⁽²⁾ with their ground state (22 atoms, 3×3×3 k-mesh, 5×5×5 k-mesh for the density and further k-points of its own for the field's response): 5.7 min on 16 vCPUs (Intel Xeon).", "Together these used 2.7 vCPU-hours."]}}